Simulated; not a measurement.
{"title": "GeH₄(g) → GeH₃* + H*, at two bonded surface atoms (bare Ga and bare N) on GaN(10-10)", "sort": "dissociative adsorption", "process": "epitaxy on GaN from the vapour, or its doping, pretreatment or contamination", "equation": "GeH₄(g) → GeH₃* + H*", "surface": "GaN(10-10): the unreconstructed m-plane. It is clean. The site is two bonded surface atoms (Ga and N), which are bare. In the equation, * marks a group on the surface.", "molecules": ["germane"], "series": [{"series": "dissociative adsorption, as the reaction changes (crystal: GaN; face: (10-10); cover of the other sites: none; at two bonded surface atoms (bare Ga and bare N))", "what_changes": "the reaction", "here": "GeH₄(g) → GeH₃* + H*"}, {"series": "dissociative adsorption, as the face changes (reaction: GeH₄(g) → GeH₃* + H*; crystal: GaN; cover of the other sites: none)", "what_changes": "the face", "here": "(10-10), at two bonded surface atoms (bare Ga and bare N)"}, {"series": "dissociative adsorption, as the crystal changes (reaction: GeH₄(g) → GeH₃* + H*; face: (10-10); cover of the other sites: none; site: two bonded surface atoms)", "what_changes": "the crystal", "here": "GaN, at two bonded surface atoms (bare Ga and bare N)"}, {"series": "dissociative adsorption, as the site changes (reaction: GeH₄(g) → GeH₃* + H*; crystal: GaN; face: (10-10); cover of the other sites: none)", "what_changes": "the site", "here": "at two bonded surface atoms (bare Ga and bare N)"}], "method": {"slab": "The slab has 6 atomic layers, and was built at the bulk's r²SCAN+rVV10 lattice constants. Its lowest two layers are held, as is the underside's ending of H. The top's reconstruction and cover were chosen, and weren't tested against others. For this record DFT relaxed all but the 48 held atoms of the slab's 112 (Ga₄₈N₄₈H₁₆), in a periodic cell of 12.71 by 10.35 Å at 90° (1.32 nm²) that is 25 Å high.", "dft": "Plane-wave PAW DFT in our DFT code, with a cutoff of 510 eV (around which the plane waves fade out), a 2×2 mesh of k-points shifted from Γ by 0.5 and 0.5 of a step, Gaussian smearing of 0.02 eV and a dipole correction. Each gas is one molecule in a box, at the same cutoff. Structures were converged on r²SCAN+rVV10's own forces, to 0.03 eV/Å unless a doubt says otherwise, by our optimiser, in which a learned potential only chooses the next point. Each energy is then a single point with a search for lower electronic states, magnetic ones included. The values in HSE06-D3(BJ), rev-vdW-DF2, RPBE and ωB97M-V are such single points on r²SCAN+rVV10's structures, and not those methods' own minima or saddles. RPBE has no dispersion term, so can put a state that dispersion binds, as it does a large adsorbed molecule, far too high.", "search": "Paths were searched with the potential PET-MAD (PET-MAD-S 1.6, learned from r²SCAN without spin), with D3(BJ) added. From 2 choices of reacting atoms it relaxed 108 poses with the bonds half made, tried to climb from 16 of them to saddles, and drove the bonds from 10 other starts, and found 11 paths, repeats included. The choices were of these sorts: GeH₃ goes to the Ga atom and H to the N atom; GeH₃ goes to the N atom and H to the Ga atom. 4 of the lowest paths were then tried in DFT. The record gives one that runs downhill from the gas if there is one, and otherwise the lowest, preferring those without side reactions. Each saddle has a negative curvature in DFT, and was followed down on both sides. A lower path, or another reaction altogether, may exist. Any barrier between the gas and the path's start wasn't searched for in DFT.", "zero_point_terms": "They are harmonic, from the vibrations of 11 atoms at and around the reacting bonds, with all the others held. Each is for r²SCAN+rVV10's own states, and needn't suit a method whose value is between others.", "warnings": "The optimiser's points go through the program's interface for dynamics, which can warn of a trajectory's energy whenever the search jumps to an unrelated structure. A real change of electronic state at a given structure shows against its single point, and is then listed as a doubt."}, "known_errors": ["This sort of step missed our check against measurements. Against 3 measured activation energies of hydrides' and HCl's sticking on Si(001) and Ge(001), with zero-point terms added and the lowest of our mechanisms for each, r²SCAN+rVV10 was off by 0.33 eV on average (98% of their mean size), and too low in each. On the same structures the error was 0.26 eV (77%) in HSE06-D3(BJ), 0.21 eV (62%) in rev-vdW-DF2, 0.19 eV (57%) in RPBE. An apparent activation energy of sticking is only a rough measure of the saddle's energy from the gas.", "In 94 random steps of this kind, a second search with two to four times the tries found a path more than 0.1 eV lower, or one with no barrier, in 6, where barriers averaged 1.0 eV. Six slower ones hadn't ended, and neither search can find a mechanism that wasn't among its routes.", "On our structures, mostly of non-metals, VASP's single points repeated 133 of r²SCAN+rVV10's barriers to 0.008 eV on average (1% of their mean size), and 159 reaction energies to 0.012 eV (1%). A finer k-mesh moved such values by under 0.01 eV on average (under 1%), and by 0.17 eV at most.", "Energies are electronic ones, extrapolated to no smearing, with no zero-point, thermal or entropy terms and no spin–orbit coupling. They hold for this slab and coverage, and the slab's size wasn't varied for this case."], "reacting_bonds": {"site_and_mechanism": "GeH₃ goes to the N atom and H to the Ga atom", "bonds_to_form": ["Ge113–N6", "H114–Ga2"], "bonds_to_break": ["Ge113–H114"]}, "outcome": "One saddle was found on the path.", "values": [{"quantity": "barrier", "definition": "The energy of the saddle less that of the adsorbed complex. The path itself starts 0.04 eV above the latter, and no barrier between those two was calculated.", "eV": {"r²SCAN+rVV10": 0.42, "HSE06-D3(BJ)": 0.35, "rev-vdW-DF2": 0.45, "RPBE": 0.49, "ωB97M-V": 0.45}, "agreement": "The slab's 4 methods with dispersion span 0.10 eV, or 24% of r²SCAN+rVV10's value.", "zero_point_term_to_add_eV": {"r²SCAN+rVV10": 0.0}}, {"quantity": "saddle's energy from the gas", "definition": "The energy of the saddle less that of the reactants apart. It's negative where the saddle lies below the gas's level.", "eV": {"r²SCAN+rVV10": -0.05, "HSE06-D3(BJ)": -0.19, "rev-vdW-DF2": 0.06, "RPBE": 0.57, "ωB97M-V": -0.01}, "agreement": "The slab's 4 methods with dispersion disagree on the sign, and span 0.25 eV. RPBE, without dispersion, has the opposite sign to r²SCAN+rVV10.", "zero_point_term_to_add_eV": {"r²SCAN+rVV10": 0.02}}, {"quantity": "reverse barrier", "definition": "The energy of the saddle less that of the path's end.", "eV": {"r²SCAN+rVV10": 1.99, "HSE06-D3(BJ)": 1.98, "rev-vdW-DF2": 1.88, "RPBE": 1.72, "ωB97M-V": 2.08}, "agreement": "The slab's 4 methods with dispersion span 0.20 eV, or 10% of r²SCAN+rVV10's value.", "zero_point_term_to_add_eV": {"r²SCAN+rVV10": -0.03}}, {"quantity": "largest rise", "definition": "Each method's own largest rise from one state to a later one, between the reactants and the products, among the states that it calculated. In r²SCAN+rVV10 it's from the adsorbed complex to the saddle.", "eV": {"r²SCAN+rVV10": 0.42, "HSE06-D3(BJ)": 0.35, "rev-vdW-DF2": 0.45, "RPBE": 0.57, "ωB97M-V": 0.45}, "agreement": "The slab's 4 methods with dispersion span 0.10 eV, or 24% of r²SCAN+rVV10's value.", "zero_point_term_to_add_eV": {"r²SCAN+rVV10": 0.0}}, {"quantity": "adsorption energy", "definition": "The energy of the adsorbed complex less that of the reactants apart. It's negative where the gas binds, before it reacts. Only places near the reacting sites were searched.", "eV": {"r²SCAN+rVV10": -0.47, "HSE06-D3(BJ)": -0.54, "rev-vdW-DF2": -0.39, "RPBE": 0.08, "ωB97M-V": -0.46}, "agreement": "The slab's 4 methods with dispersion agree on the sign, and span 0.15 eV, or 32% of r²SCAN+rVV10's value. RPBE, without dispersion, has the opposite sign to r²SCAN+rVV10.", "zero_point_term_to_add_eV": {"r²SCAN+rVV10": 0.03}}, {"quantity": "reaction energy", "definition": "The energy of the path's end less that of the reactants apart. It's negative where the step releases energy. The product is the minimum in which this path ends, and may not be the lowest.", "eV": {"r²SCAN+rVV10": -2.04, "HSE06-D3(BJ)": -2.17, "rev-vdW-DF2": -1.82, "RPBE": -1.15, "ωB97M-V": -2.09}, "agreement": "The slab's 4 methods with dispersion agree on the sign, and span 0.35 eV, or 17% of r²SCAN+rVV10's value. RPBE, without dispersion, has the same sign as r²SCAN+rVV10.", "zero_point_term_to_add_eV": {"r²SCAN+rVV10": 0.05}}, {"quantity": "reaction energy to the lowest product found", "definition": "The same equation's energy, to the lowest product of a separate search over sites and conformers, which a learned potential proposed and DFT relaxed. No path to that product was calculated. This case's series take this value. Its route or site, before it relaxed: GeH₃ goes to the Ga atom and H to the N atom. In it Ga2 is bonded to N23, N22, N6 and Ge113; N6 is bonded to H114, Ga27, Ga26 and Ga2; Ge113 is bonded to H115, H116, H117 and Ga2; H114 is bonded to N6.", "eV": {"r²SCAN+rVV10": -2.35, "HSE06-D3(BJ)": -2.53, "rev-vdW-DF2": -2.18, "RPBE": -1.74, "ωB97M-V": -2.41}, "agreement": "The slab's 4 methods with dispersion agree on the sign, and span 0.35 eV, or 15% of r²SCAN+rVV10's value. RPBE, without dispersion, has the same sign as r²SCAN+rVV10."}], "rate_constants": {"about": "log₁₀ of rates in s⁻¹ over one saddle at one site, by harmonic transition-state theory. Each takes its method's energies, and r²SCAN+rVV10's quantum vibrations of the atoms that the zero-point terms cover, with those under 50 cm⁻¹ raised to that. The spread is that of the methods with dispersion. It isn't the whole error, since tunnelling, other paths, anharmonic motion and the other atoms' entropy are left out. None is given where a barrier is too low for the theory, or from a molecule that the method binds by under 3kT. They haven't been checked against measurements, and aren't rates of growth or etching.", "tables": [{"of": "From the gas over the saddle. It's for a free site and an ideal gas at 1 Torr, and holds while adsorbed molecules mostly desorb again. None is given where they would mostly fill the site.", "rates": [{"celsius": 700, "log10_per_second": {"r²SCAN+rVV10": 2.6, "HSE06-D3(BJ)": 3.3, "rev-vdW-DF2": 2.0, "RPBE": -0.7, "ωB97M-V": 2.3}, "spread_in_decades": 1.3}, {"celsius": 900, "log10_per_second": {"r²SCAN+rVV10": 2.6, "HSE06-D3(BJ)": 3.2, "rev-vdW-DF2": 2.1, "RPBE": 0.0, "ωB97M-V": 2.5}, "spread_in_decades": 1.1}, {"celsius": 1100, "log10_per_second": {"r²SCAN+rVV10": 2.7, "HSE06-D3(BJ)": 3.2, "rev-vdW-DF2": 2.3, "RPBE": 0.5, "ωB97M-V": 2.6}, "spread_in_decades": 0.9}]}, {"of": "From the adsorbed complex over the saddle. The molecule can desorb instead, so this doesn't rank gases by how readily they react.", "rates": [{"celsius": 700, "log10_per_second": {"r²SCAN+rVV10": 9.6, "HSE06-D3(BJ)": 9.9, "rev-vdW-DF2": 9.4, "RPBE": null, "ωB97M-V": 9.4}, "spread_in_decades": 0.5}, {"celsius": 900, "log10_per_second": {"r²SCAN+rVV10": 9.9, "HSE06-D3(BJ)": 10.2, "rev-vdW-DF2": 9.8, "RPBE": null, "ωB97M-V": 9.8}, "spread_in_decades": 0.4}, {"celsius": 1100, "log10_per_second": {"r²SCAN+rVV10": 10.2, "HSE06-D3(BJ)": 10.4, "rev-vdW-DF2": 10.1, "RPBE": null, "ωB97M-V": 10.1}, "spread_in_decades": 0.3}]}, {"of": "Backwards from the path's end over the saddle.", "rates": [{"celsius": 700, "log10_per_second": {"r²SCAN+rVV10": 3.1, "HSE06-D3(BJ)": 3.2, "rev-vdW-DF2": 3.7, "RPBE": 4.6, "ωB97M-V": 2.7}, "spread_in_decades": 1.0}, {"celsius": 900, "log10_per_second": {"r²SCAN+rVV10": 4.9, "HSE06-D3(BJ)": 4.9, "rev-vdW-DF2": 5.3, "RPBE": 6.1, "ωB97M-V": 4.5}, "spread_in_decades": 0.8}, {"celsius": 1100, "log10_per_second": {"r²SCAN+rVV10": 6.1, "HSE06-D3(BJ)": 6.2, "rev-vdW-DF2": 6.5, "RPBE": 7.1, "ωB97M-V": 5.8}, "spread_in_decades": 0.7}]}]}, "states": {"about": "All of these are r²SCAN+rVV10's, unless a key names another method. An atom's number is its place in the cell, and a bonded neighbour is any atom within about 1.3 times the sum of the covalent radii, which at a saddle can be a mere contact. Energies count from the surface before the step, with any arriving gas far away. An imaginary wavenumber is from DFT's curvature along a direction that the optimiser's model gave, so its size is a lower limit. Stiff vibrations are the harmonic ones above 1300 cm⁻¹, of the atoms around the reacting bonds alone. A slab's gap and edges are those of the whole thin slab at its k-points, surface states and underside included, so they aren't the material's own. Those points omit Γ, so they can overstate even the slab's gap, and serve only to compare states. Where a molecule has no bound empty level, its LUMO is a state of its box. The dipole is the whole cell's, and is positive where its positive end is on top.", "in_order": [{"state": "the surface before the step", "is": "a minimum", "bonded_neighbours_Å": {"Ga2": "N6 1.81, N22 1.90, N23 1.90", "N6": "Ga2 1.81, Ga26 1.88, Ga27 1.88"}, "bader_charges_e": {"Ga2": 1.55, "N6": -1.59}, "gap_eV": {"r²SCAN+rVV10": 2.66, "HSE06-D3(BJ)": 3.49}, "band_edges_from_the_vacuum_eV": {"r²SCAN+rVV10": {"highest_filled": -5.93, "lowest_empty": -3.26}, "HSE06-D3(BJ)": {"highest_filled": -6.32, "lowest_empty": -2.84}}, "dipole_e_Å": 0.14}, {"state": "the arriving gas", "is": "a molecule of GeH₄", "lengths_Å": {"Ge113–H114": 1.52}, "stiff_vibrations_per_cm": [2165, 2175, 2176, 2176], "bonded_neighbours_Å": {"Ge113": "H114 1.52, H117 1.52, H116 1.52, H115 1.52", "H114": "Ge113 1.52"}, "bader_charges_e": {"Ge113": 1.32, "H114": -0.33}, "homo_lumo_gap_eV": {"r²SCAN+rVV10": 8.5, "HSE06-D3(BJ)": 8.66}}, {"state": "the adsorbed complex", "is": "a minimum off the path, the lowest that was found with the gas whole, which may lie at another site", "energy_eV": -0.47, "lengths_Å": {"Ge113–H114": 1.55, "H114–Ga2": 2.11, "H116–Ga3": 2.32}, "stiff_vibrations_per_cm": [1992, 2049, 2174, 2219], "bonded_neighbours_Å": {"Ga2": "N6 1.82, N22 1.91, N23 1.91", "Ga3": "N7 1.81, N23 1.90, N24 1.90", "Ge113": "H115 1.51, H117 1.52, H116 1.54, H114 1.55", "H114": "Ge113 1.55", "H116": "Ge113 1.54"}, "bader_charges_e": {"Ga2": 1.57, "Ga3": 1.56, "Ge113": 1.37, "H114": -0.38, "H116": -0.36, "sum over the atoms from the gas": 0.06}, "gap_eV": {"r²SCAN+rVV10": 2.63, "HSE06-D3(BJ)": 3.44}, "dipole_e_Å": 0.49}, {"state": "the path's start", "is": "a minimum", "energy_eV": -0.43, "lengths_Å": {"Ge113–N6": 3.41, "H114–Ga2": 2.0, "Ge113–H114": 1.57}}, {"state": "the saddle", "is": "a saddle", "energy_eV": -0.05, "lengths_Å": {"Ge113–N6": 2.36, "H114–Ga2": 1.74, "Ge113–H114": 1.73}, "angles_deg": {"H114–Ge113–N6": 76, "Ge113–H114–Ga2": 110}, "imaginary_wavenumber_per_cm": 173, "stiff_vibrations_per_cm": [1501, 1982, 2128, 2169], "bonded_neighbours_Å": {"Ga2": "H114 1.74, N6 1.88, N22 1.92, N23 1.92", "N6": "Ga2 1.88, Ga27 1.89, Ga26 1.89, Ge113 2.36", "Ge113": "H115 1.52, H116 1.52, H117 1.56, H114 1.73, N6 2.36", "H114": "Ge113 1.73, Ga2 1.74"}, "bader_charges_e": {"Ga2": 1.6, "N6": -1.65, "Ge113": 1.47, "H114": -0.45, "sum over the atoms from the gas": 0.06}, "gap_eV": {"r²SCAN+rVV10": 2.57, "HSE06-D3(BJ)": 3.39}, "dipole_e_Å": 0.2}, {"state": "the path's end", "is": "a minimum", "energy_eV": -2.04, "lengths_Å": {"Ge113–N6": 1.86, "H114–Ga2": 1.55, "Ge113–H114": 3.08}, "stiff_vibrations_per_cm": [1768, 1950, 2166, 2188], "bonded_neighbours_Å": {"Ga2": "H114 1.55, N23 1.96, N22 1.96, N6 2.01", "N6": "Ge113 1.86, Ga27 1.96, Ga26 1.96, Ga2 2.01", "Ge113": "H115 1.52, H117 1.52, H116 1.60, N6 1.86", "H114": "Ga2 1.55"}, "bader_charges_e": {"Ga2": 1.51, "N6": -1.65, "Ge113": 1.54, "H114": -0.39, "sum over the atoms from the gas": 0.15}, "gap_eV": {"r²SCAN+rVV10": 2.64, "HSE06-D3(BJ)": 3.49}, "dipole_e_Å": 0.3, "other_bonds_since_the_reactants": "Ga10–H116 formed"}]}, "structures": {"about": "Positions in Å of the reacting groups and the atoms that hold them, with the vacuum along +z. The slab is periodic in its plane, so two bonded atoms may be printed a cell apart. The minima and saddles are r²SCAN+rVV10's.", "the path's start": "Ga2 4.77 2.70 13.70; N6 4.77 4.52 13.90; Ga10 4.77 7.90 13.63; N22 3.18 1.91 12.99; N23 6.35 1.91 12.99; Ga26 3.19 5.13 13.09; Ga27 6.34 5.13 13.09; Ge113 4.78 2.75 16.82; H114 4.76 1.87 15.52; H115 6.05 3.57 16.78; H116 3.52 3.59 16.80; H117 4.78 1.73 17.95", "the saddle": "Ga2 4.76 2.63 13.78; N6 4.77 4.52 13.90; Ga10 4.77 7.91 13.62; N22 3.18 1.91 12.99; N23 6.35 1.91 13.00; Ga26 3.18 5.13 13.07; Ga27 6.35 5.13 13.07; Ge113 4.77 4.10 16.22; H114 4.75 2.51 15.52; H115 6.12 4.78 16.22; H116 3.48 4.91 16.22; H117 4.71 3.29 17.55", "the path's end": "Ga2 4.77 2.53 14.03; N6 4.77 4.54 13.91; Ga10 4.77 7.87 13.71; N22 3.21 1.93 13.01; N23 6.32 1.93 13.00; Ga26 3.14 5.13 13.00; Ga27 6.39 5.13 13.00; Ge113 4.77 5.24 15.63; H114 4.77 2.17 15.54; H115 6.05 4.94 16.38; H116 4.76 6.83 15.42; H117 3.49 4.94 16.38"}, "run_times": ["relaxations with the learned potential PET-MAD and D3(BJ) (112 atoms): 22 s on 8 vCPUs (Intel Xeon).", "search for the step's paths with the learned potential PET-MAD and D3(BJ) (117 atoms): 1,681 s on 16 vCPUs (AMD EPYC).", "r²SCAN+rVV10 relaxation in our DFT code, with the learned potential PET-MAD choosing the steps, 5 runs (112 to 117 atoms): 55 to 655 s each on 16 vCPUs (AMD EPYC, AMD EPYC 9755, Intel Xeon).", "r²SCAN+rVV10 single point in our DFT code, with a search for lower electronic states, 8 runs (112 to 117 atoms): 89 to 253 s each on 16 vCPUs (AMD EPYC, Intel Xeon).", "r²SCAN+rVV10 relaxation of a molecule in our DFT code, with the learned potential PET-MAD choosing the steps (5 atoms): 18 s on 8 vCPUs (AMD EPYC).", "r²SCAN+rVV10 single point of a molecule in our DFT code, with a search for lower electronic states (5 atoms): 19 s on 8 vCPUs (AMD EPYC).", "r²SCAN+rVV10 search for saddles and their ends in our DFT code, with the learned potential PET-MAD choosing the steps (117 atoms): 1,143 s on 16 vCPUs (AMD EPYC).", "rev-vdW-DF2 single point of a molecule in our DFT code, with a search for lower electronic states (5 atoms): 11 s on 8 vCPUs (AMD EPYC).", "RPBE single point of a molecule in our DFT code, with a search for lower electronic states (5 atoms): 6 s on 8 vCPUs (AMD EPYC).", "HSE06-D3(BJ) single point of a molecule in our DFT code, with a search for lower electronic states (5 atoms): 16 s on 8 vCPUs (AMD EPYC).", "ωB97M-V single point of a molecule in our DFT code, with a search for lower electronic states (5 atoms): 36 s on 8 vCPUs (AMD EPYC).", "rev-vdW-DF2 single point in our DFT code, with a search for lower electronic states, 2 runs (112 to 117 atoms): 70 to 168 s each on 16 vCPUs (AMD EPYC, Intel Xeon).", "RPBE single point in our DFT code, with a search for lower electronic states, 2 runs (112 to 117 atoms): 53 to 113 s each on 16 vCPUs (AMD EPYC).", "HSE06-D3(BJ) single point in our DFT code, with a search for lower electronic states (112 atoms): 26 s on one H200.", "ωB97M-V single point in our DFT code, with a search for lower electronic states (112 atoms): 59 s on one H200.", "rev-vdW-DF2 single points on 3 structures in our DFT code, with a search for lower electronic states (117 atoms): 215 s on 16 vCPUs (AMD EPYC).", "RPBE single points on 3 structures in our DFT code, with a search for lower electronic states (117 atoms): 189 s on 16 vCPUs (AMD EPYC).", "HSE06-D3(BJ) single points on 3 structures in our DFT code, with a search for lower electronic states (117 atoms): 3,362 s on 16 vCPUs (Intel Xeon).", "ωB97M-V single points on 3 structures in our DFT code, with a search for lower electronic states (117 atoms): 11,727 s on 16 vCPUs (Intel Xeon).", "r²SCAN+rVV10 force constants by finite differences in our DFT code, 4 runs (112 to 117 atoms): 382 to 1,427 s each on 16 vCPUs (AMD EPYC, Intel Xeon).", "r²SCAN+rVV10 force constants by finite differences in our DFT code (5 atoms): 53 s on 8 vCPUs (AMD EPYC).", "search for the lowest product with the learned potential PET-MAD and D3(BJ) (117 atoms): 330 s on 16 vCPUs (AMD EPYC).", "HSE06-D3(BJ) single point in our DFT code, with a search for lower electronic states (117 atoms): 1,488 s on 16 vCPUs (Intel Xeon).", "ωB97M-V single point in our DFT code, with a search for lower electronic states (117 atoms): 59 s on one H100."]}